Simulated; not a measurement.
{"formula": "KReF5", "space_group": "C2/c", "property": "orbital make-up of the electronic states", "method": {"name": "r²SCAN, with Löwdin's projections of the states", "program": "our DFT code", "known_error": "In our tests on 61 crystals, our DFT code and VASP agreed within 0.05 eV on a centre and 1 point on a share nine times in ten, but another choice of orbitals often changes a share by 10 to 60% of itself, and typically moves a centre by 0.1 eV, or by 0.3 for an early metal's d and 0.7 for a metal's p."}, "notes": ["Our DFT code projects the states on free atoms' orbitals, made orthogonal by Löwdin's method, and our own script averages over energy, so counts and shares are approximate.", "A shell's centre is the mean energy of the middle 80% of its filled states, over all its element's atoms, and its marks are the means around their 10% and 90% points. Its count includes its share of the bonds, so a formally empty shell has one too.", "What a shell has below the lowest energy that is counted, as in the 2s bands of N, O and F, is left out, so its count can be short.", "Energies are from the valence-band top, and states are counted down to −12 eV, or −17 for K 3p. A shell may have gaps between its marks, so its centre is a mean and needn't be a level. Weight in a distant band can pull a mark far out, and the centre too.", "The shares of the highest filled and the lowest empty state are means over any states that are degenerate with them. Those within 0.3 eV can differ, since a flatter band nearby can outweigh that state.", "The rest of the states lies in shells that aren't named, such as most elements' outer s, or in no orbital, as between the atoms. Most metals' empty p shells aren't projected on, so their neighbours' counts and shares take in part of that weight.", "These states are calculated without spin–orbit coupling, which would split Re 5d.", "The remaining notes are on the crystal's structure and ground state.", "With spin–orbit coupling a gap in r²SCAN is usually too narrow, so it needn't be nearer the real one than the gap without.", "The magnetic orders were compared without spin–orbit coupling, which is strong on Re, and can change which is lowest.", "r²SCAN can choose the wrong magnetic order, or give one to a crystal that really has none."], "caution": "The crystal's structure or ground state is in some doubt; see the notes after the results.", "values": {"filled_shells": {"K 3p": {"electrons_per_atom": 6.0, "centre_eV": -12.46, "lower_mark_eV": -12.5, "upper_mark_eV": -12.4}, "Re 5d": {"electrons_per_atom": 4.3, "centre_eV": -3.77, "lower_mark_eV": -7.8, "upper_mark_eV": -0.1}, "F 2p": {"electrons_per_atom": 5.6, "centre_eV": -5.36, "lower_mark_eV": -7.6, "upper_mark_eV": -3.8}}, "shares_within_0.3_eV_of_the_valence_band_top_percent": {"Re 5d": 65, "F 2p": 33, "the rest": 2}, "shares_within_0.3_eV_of_the_conduction_band_bottom_percent": {"Re 5d": 82, "F 2p": 14, "the rest": 4}, "shares_of_the_highest_filled_state_percent": {"Re 5d": 65, "F 2p": 33, "the rest": 2}, "shares_of_the_lowest_empty_state_percent": {"Re 5d": 80, "F 2p": 11, "the rest": 9}}, "structure": {"cell": {"a": 9.791, "b": 7.388, "c": 7.9, "beta": 113.18}, "sites": [["K", "4e", 0, 0.4733, 0.25], ["Re", "4a", 0, 0, 0], ["F", "4e", 0, 0.0493, 0.25], ["F", "8f", 0.0137, 0.2609, 0.9777], ["F", "8f", 0.2138, 0.0199, 0.6074]], "relaxed_in": "r²SCAN", "starting_structure": "a calculated one from the Alexandria database"}, "ground_state": {"method": "r²SCAN", "program": "our DFT code", "energy_above_hull_meV_per_atom": 45, "magnetic_order": "antiferromagnetic"}, "notes_on_the_results": {"notes": ["The highest energy at which K 3p holds most of the states is −12.37 eV, and the next band begins 2.10 eV above that.", "The remaining notes are on the crystal's structure and ground state.", "Without a U, the gap in r²SCAN of a compound with moments on an open d shell can be several times too narrow."]}, "run_times": {"this_property": ["Our DFT code, r²SCAN single point with density of states (14 atoms, 100 k-points, 800-point k-mesh for the density of states, spin-polarised): 2.3 min on 16 vCPUs (Intel Xeon)."]}}